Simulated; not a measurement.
{"formula": "Li2MnCr(PO4)2", "space_group": "P2_1/m", "property": "altermagnetism and spin splitting", "method": {"name": "r²SCAN+U (U = 1.7 eV on Mn and 1 eV on Cr)", "program": "dft", "known_error": "Its classing of a given order agreed with a second analysis for all 137 antiferromagnets in our tests, so it is as sure as the calculated order and structure."}, "notes": ["The remaining notes are on the crystal's structure and ground state.", "In our tests on oxides, the gap in r²SCAN with a U missed measured ones by 0.5 eV on average, and was about as often too wide as too narrow.", "r²SCAN+U can choose the wrong magnetic order, or give one to a crystal that really has none."], "values": {"is_altermagnet": false, "largest_spin_moment_within_a_sphere_μB": 4.24}, "structure": {"cell": {"a": 4.721, "b": 6.2, "c": 10.245, "beta": 91.65}, "sites": [["Li", "2a", 0, 0, 0], ["Li", "2d", 0.5, 0, 0.5], ["Mn", "2e", 0.0329, 0.25, 0.2825], ["Cr", "2e", 0.4429, 0.25, 0.7848], ["P", "2e", 0.5809, 0.25, 0.089], ["P", "2e", 0.9037, 0.25, 0.5956], ["O", "2e", 0.2295, 0.25, 0.6043], ["O", "2e", 0.2581, 0.25, 0.0912], ["O", "2e", 0.6943, 0.25, 0.9485], ["O", "2e", 0.7854, 0.25, 0.4536], ["O", "4f", 0.2239, 0.5489, 0.3382], ["O", "4f", 0.2812, 0.5533, 0.8405]], "relaxed_in": "r²SCAN+U (U = 1.7 eV on Mn and 1 eV on Cr)", "starting_structure": "a calculated one from the Materials Project"}, "ground_state": {"method": "r²SCAN+U", "program": "dft", "energy_above_hull_meV_per_atom": 23, "magnetic_order": "antiferromagnetic"}, "notes_on_the_results": {"notes": ["In the calculated order, spins are opposed in all of the Cr–Mn pairs at 3.88 Å and in all at 4.04 Å. The real crystal's pattern can be another.", "It isn't an altermagnet, since a translation takes one spin's atoms to the other's, which makes the two spins' bands the same at every k-point. None of the orders that were searched is one."]}}